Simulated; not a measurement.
{"formula": "ZrO2", "space_group": "P4_2/nmc", "property": "a dopant's or impurity's charge states, levels and formation energy", "of": {"defect": "interstitial Pt"}, "series": ["Guests between the atoms in ZrO2 (P4_2/nmc)", "Pt between the atoms in different crystals"], "results": {"r²SCAN": {"method": {"name": "r²SCAN supercell at one k-point, searched from several starting structures in PBEsol, corrected for its size, and set against HSE06's band edges, with the energies of the states that are stable or nearly so from a larger supercell of 144 atoms", "program": "VASP 6.6.1 for the supercells and the alignment of the band edges, and our DFT code for the host's permittivities, gap in HSE06 and competing phases, with our own scripts for the search, the relaxations and the size correction", "known_error": "As it's run here, against 10 measured levels of interstitials (all in Si or Ge), this method was 0.08 eV off on average, or 7% of the gap (18% at worst), where guessing mid-gap is 27% off. Any that it didn't find in the gap (2) count as at its edge. That passed our mark. As it's run here, against 33 measured levels of 4d and 5d metals on a site (21 in Si or Ge), this method was 0.18 eV off on average, or 14% of the gap (35% at worst), and mostly too high, where guessing mid-gap is 26% off. Any that it didn't find in the gap (5) count as at its edge. That passed our mark. The tests of the method as it's run here weren't blind: the calculation, and our rules for which values count, were refined after results on those cases had been seen, though nothing was fitted to them. Formation energies were checked only for 8 interstitial 3d metals in Si, and were 0.43 eV (16%) from measured ones on average, and mostly too low.", "formation_energies": "They are VASP's, all lowered by 0.21 eV, which is our DFT code's difference from it on single points at a charge of +2, each with its own elements. That is because VASP's PAW files here are lighter. At a charge of +5 the shifted energy still lies about 0.12 eV above our DFT code's."}, "values": {"host_band_gap_in_HSE06_eV": 5.71, "stable_charges": [5, 4, 2, 0], "further_charges_may_be_stable": true, "transition_levels": [{"charges": "+5/+4", "above_valence_band_eV": 1.25, "below_conduction_band_eV": 4.46}, {"charges": "+4/+2", "above_valence_band_eV": 2.53, "below_conduction_band_eV": 3.18}, {"charges": "+2/0", "above_valence_band_eV": 3.4, "below_conduction_band_eV": 2.31}], "formation_energy_with_fermi_level_at_valence_band_top_eV": {"+5": -6.5, "+4": -5.26, "+3": -2.43, "+1": 3.6, "0": 6.61}, "formation_energy_with_fermi_level_in_mid_gap_eV": 5.52, "growth_for_these_energies": {"favours_the_defect": "most", "chemical_potentials_from_elements_at_0_K_eV": {"Pt": 0.0}, "in_equilibrium_with": ["elemental Pt"]}, "unpaired_electrons": {"+5": 1, "+4": 0, "+2": 0, "0": 0}, "capture_of_a_carrier": {"charge_before": 4, "captures": "electron", "zero_phonon_line_eV": 2.88, "relaxation_energy_eV": 1.57, "mean_phonon_energy_meV": 64, "huang_rhys_factor": 24.3, "classical_barrier_to_nonradiative_capture_eV": 0.27, "emission_peak_if_radiative_eV": 1.31, "emission_width_at_300_K_eV": 0.81}}, "bader_charges": {"method": "Bader's partition of r²SCAN's density in our DFT code, on VASP's structures and spins, in units of e. They are usually much smaller than formal charges.", "by_the_cell's_charge": {"+5": {"guest": 1.46, "nearest_neighbours": [{"element": "O", "count": 6, "mean_charge": -1.16, "in_the_perfect_crystal": -1.35}]}, "+4": {"guest": 1.45, "nearest_neighbours": [{"element": "O", "count": 6, "mean_charge": -1.16, "in_the_perfect_crystal": -1.35}]}, "+2": {"guest": 0.78, "nearest_neighbours": [{"element": "O", "count": 4, "mean_charge": -1.2, "in_the_perfect_crystal": -1.35}]}, "0": {"guest": 0.03, "nearest_neighbours": [{"element": "O", "count": 2, "mean_charge": -1.22, "in_the_perfect_crystal": -1.35}]}}}, "second_code": {"method": "Our DFT code repeated the stable states in r²SCAN as single points on VASP's structures and spins, with its own PAW files and its own energies of the elements. It then searched each for a lower electronic state, with the spin free and the atoms held. The structures, the band edges, any change in a larger supercell and any hydrogen-like estimate are taken from the first calculation, so those aren't checked.", "levels_above_valence_band": {"(+5/+4)": {"VASP_eV": 1.25, "dft_eV": 1.28, "difference_as_percent_of_the_gap": 0.7}, "(+4/+2)": {"VASP_eV": 2.53, "dft_eV": 2.57, "difference_as_percent_of_the_gap": 0.7}, "(+2/0)": {"VASP_eV": 3.4, "dft_eV": 3.42, "difference_as_percent_of_the_gap": 0.5}}, "formation_energy_from_the_elements_in_mid_gap": {"VASP_eV": 5.73, "dft_eV": 5.52, "difference_as_percent": -3.7}, "search_by_charge": {"+5": "It found no state more than 0.05 eV lower.", "+4": "It found no state more than 0.05 eV lower.", "+2": "It found no state more than 0.05 eV lower.", "0": "It found no state more than 0.05 eV lower."}}, "g0w0": {"method": "Our DFT code ran G₀W₀ from r²SCAN, without spin–orbit coupling, on the host's own cell, with a k-mesh of 4×4×3, and on the defect's closed shells, with the supercell's 60 sites and one k-point. A closed shell's quasiparticle gives the level with the atoms held, and our own code corrects that for the cell's size, taking its charge as a point. VASP's energy of the relaxation that follows is added where an electron leaves, and subtracted where one arrives. A level that takes several electrons at once is the mean of its steps. These levels weren't converged in the cell's size or checked against measurements, and a d or f level can depend strongly on the functional from which G₀W₀ starts.", "host's_gap_eV": 6.01, "levels": {"(+5/+4)": {"r²SCAN's_level_as_percent_of_HSE06's_gap": 22, "G₀W₀'s_level_above_its_valence_band_eV": 0.82, "as_percent_of_its_gap": 14, "steps": [{"from_charge": 4, "to_charge": 5, "G₀W₀'s_level_with_the_atoms_held_eV": -0.37, "r²SCAN's_relaxation_energy_eV": 1.21, "change_in_a_larger_supercell_eV": -0.01}]}, "(+4/+2)": {"r²SCAN's_level_as_percent_of_HSE06's_gap": 44, "G₀W₀'s_level_above_its_valence_band_eV": 2.45, "as_percent_of_its_gap": 41, "steps": [{"from_charge": 4, "to_charge": 3, "G₀W₀'s_level_with_the_atoms_held_eV": 4.16, "r²SCAN's_relaxation_energy_eV": 1.57, "change_in_a_larger_supercell_eV": 0.2}, {"from_charge": 2, "to_charge": 3, "G₀W₀'s_level_with_the_atoms_held_eV": 0.85, "r²SCAN's_relaxation_energy_eV": 1.18, "change_in_a_larger_supercell_eV": 0.08}]}, "(+2/0)": {"r²SCAN's_level_as_percent_of_HSE06's_gap": 60, "G₀W₀'s_level_above_its_valence_band_eV": 3.38, "as_percent_of_its_gap": 56, "steps": [{"from_charge": 2, "to_charge": 1, "G₀W₀'s_level_with_the_atoms_held_eV": 4.94, "r²SCAN's_relaxation_energy_eV": 1.42, "change_in_a_larger_supercell_eV": 0.28}, {"from_charge": 0, "to_charge": 1, "G₀W₀'s_level_with_the_atoms_held_eV": 1.8, "r²SCAN's_relaxation_energy_eV": 1.23, "change_in_a_larger_supercell_eV": -0.06}]}}}}, "HSE06": {"method": {"name": "HSE06 supercell at one k-point, with the atoms relaxed from where r²SCAN left them after a search in PBEsol, and corrected for its size, with r²SCAN's changes of energy in a larger supercell of 144 atoms", "program": "Our DFT code, after the semilocal runs in VASP 6.6.1, with our own scripts for the search, the relaxations and the size correction", "known_error": "As it's run here, against 9 measured levels of interstitials (all in Si or Ge), this method was 0.13 eV off on average, or 12% of the gap (28% at worst), where guessing mid-gap is 26% off. Any that it didn't find in the gap (2) count as at its edge. That missed our pass mark, since it lacked over a fifth of the levels. It gave no value for 1 more. As it's run here, against 33 measured levels of 4d and 5d metals on a site (21 in Si or Ge), this method was 0.12 eV off on average, or 10% of the gap (32% at worst), and mostly too high, where guessing mid-gap is 26% off. Any that it didn't find in the gap (6) count as at its edge. That passed our mark. The tests of the method as it's run here weren't blind: the calculation, and our rules for which values count, were refined after results on those cases had been seen, though nothing was fitted to them."}, "values": {"host_band_gap_eV": 5.71, "stable_charges": [5, 4, 2, 0], "further_charges_may_be_stable": true, "transition_levels": [{"charges": "+5/+4", "below_conduction_band_eV": 4.53}, {"charges": "+4/+2", "above_valence_band_eV": 2.56, "below_conduction_band_eV": 3.15}, {"charges": "+2/0", "above_valence_band_eV": 3.5, "below_conduction_band_eV": 2.2}]}}, "DD-RSH-CAM": {"method": {"name": "DD-RSH-CAM supercell at one k-point, with the atoms relaxed from where r²SCAN left them after a search in PBEsol, and corrected for its size, with r²SCAN's changes of energy in a larger supercell of 144 atoms", "program": "Our DFT code, after the semilocal runs in VASP 6.6.1, with our own scripts for the search, the relaxations and the size correction", "known_error": "As it's run here, against 9 measured levels of interstitials (all in Si or Ge), this method was 0.23 eV off on average, or 20% of the gap (54% at worst), and mostly too high, where guessing mid-gap is 26% off. Any that it didn't find in the gap (2) count as at its edge. That missed our pass mark, since it lacked over a fifth of the levels. It gave no value for 1 more. As it's run here, against 31 measured levels of 4d and 5d metals on a site (21 in Si or Ge), this method was 0.17 eV off on average, or 13% of the gap (32% at worst), and mostly too high, where guessing mid-gap is 25% off. Any that it didn't find in the gap (6) count as at its edge. That passed our mark. It gave no value for 2 more. The tests of the method as it's run here weren't blind: the calculation, and our rules for which values count, were refined after results on those cases had been seen, though nothing was fitted to them."}, "values": {"host_band_gap_eV": 6.64, "stable_charges": [5, 4, 2, 0], "further_charges_may_be_stable": true, "transition_levels": [{"charges": "+5/+4", "above_valence_band_eV": 1.8, "below_conduction_band_eV": 4.84}, {"charges": "+4/+2", "above_valence_band_eV": 3.11, "below_conduction_band_eV": 3.53}, {"charges": "+2/0", "above_valence_band_eV": 4.09, "below_conduction_band_eV": 2.55}]}}}, "formation_energy_from_the_elements_in_mid_gap": {"about": "The guest comes from its element at 0 K, and any atom that it replaces returns to its own, so no compound limits their chemical potentials. The Fermi level is in the middle of HSE06's gap, and each method has its own lowest charge there. The elements have r²SCAN's structures and magnetic orders in each method, but for weak moments and moves worth under 0.05 eV, and any change that r²SCAN found in a larger supercell is added in each. Unless it's noted otherwise, the r²SCAN and rev-vdW-DF2 values are VASP's, shifted by our DFT code's difference from it on single points in r²SCAN. The HSE06 value comes from the same code and supercells as its levels, with no dispersion forces. The rev-vdW-DF2 value comes from single points in VASP on r²SCAN's structures and spins, at each charge within 0.5 eV of the lowest in r²SCAN. HSE06's and rev-vdW-DF2's formation energies haven't been checked against measurements. HSE06's value rests on elemental Pt, and a hybrid is poorly suited to a metal with partly filled d bands. The shift of VASP's values is 0.21 eV downwards.", "r²SCAN": {"program": "VASP, shifted towards our DFT code", "charge": 2, "energy_eV": 5.52}, "HSE06": {"program": "our DFT code", "charge": 2, "energy_eV": 5.05, "by_charge_with_fermi_level_at_valence_band_top_eV": {"+5": -6.95, "+4": -5.78, "+2": -0.65, "0": 6.35}}, "rev-vdW-DF2": {"program": "VASP, shifted towards our DFT code", "charge": 2, "energy_eV": 5.62}, "agreement": {"on_the_sign": "they agree", "spread_eV": 0.57, "spread_as_percent_of_the_mean_size": 11}}, "explaining_quantities": {"about": "These are for the first supercell, and the charges that came out stable, except those whose energy is only an estimate. Each functional relaxes from the last one's structure, and stops once it's predicted to gain under 8 meV more (16 in r²SCAN, after its first step), so distances may be a few hundredths of an Å off its own minimum, or still the last one's. One k-point can split bonds that should be equal, by as much as 6% for a soft centre in a narrow gap, and so a splitting of that size doesn't show a real distortion. A guest's move off its site may be false too. Orbitals are Kohn–Sham ones at the supercell's one k-point, which misses the band edges, and count from that functional's own valence-band top with no correction for the cell's charge, so they aren't transition levels. The nearest atoms needn't all be bonded.", "host_band_edges_on_r²SCAN's_structure_with_the_mean_potentials_aligned": {"r²SCAN": {"valence_band_top_eV": 0.0, "conduction_band_bottom_eV": 4.59}, "HSE06": {"valence_band_top_eV": -0.72, "conduction_band_bottom_eV": 4.99}}, "host_static_permittivity_in_r²SCAN_principal_values": [18.0, 76.2, 76.2], "r²SCAN": {"moments_and_shares": "within VASP's atomic spheres", "by_charge": {"+5": {"nearest_atoms_Å": {"O": [1.96, 2.0, 2.0, 2.01, 2.01, 2.01]}, "largest_move_of_a_host_atom_Å": 0.76, "the_cell's_moment_μB": 1, "moment_on_the_guest_μB": 0.0, "highest_filled_orbital": {"eV": 0.16, "percent_on_the_guest": 19}, "lowest_empty_orbital": {"eV": 1.77, "percent_on_the_guest": 1}}, "+4": {"no_atom_moved_in_this_functional": true, "nearest_atoms_Å": {"O": [1.99, 1.99, 2.0, 2.0, 2.02, 2.02]}, "largest_move_of_a_host_atom_Å": 0.67, "the_cell's_moment_μB": 0, "highest_filled_orbital": {"eV": -0.02, "percent_on_the_guest": 15}, "lowest_empty_orbital": {"eV": 3.08, "percent_on_the_guest": 51}}, "+2": {"no_atom_moved_in_this_functional": true, "nearest_atoms_Å": {"O": [1.97, 2.0, 2.02, 2.04, 2.43]}, "largest_move_of_a_host_atom_Å": 0.7, "the_cell's_moment_μB": 0, "highest_filled_orbital": {"eV": 1.04, "percent_on_the_guest": 47}, "lowest_empty_orbital": {"eV": 3.73, "percent_on_the_guest": 52}}, "0": {"nearest_atoms_Å": {"O": [1.98, 2.21, 2.41, 2.42], "Zr": [2.45]}, "largest_move_of_a_host_atom_Å": 0.64, "the_cell's_moment_μB": 0, "highest_filled_orbital": {"eV": 1.71, "percent_on_the_guest": 49}, "lowest_empty_orbital": {"eV": 4.66, "percent_on_the_guest": 19}}}}, "HSE06": {"moments_and_shares": "Hirshfeld's and Voronoi's, in our DFT code", "by_charge": {"+5": {"nearest_atoms_Å": {"O": [1.99, 1.99, 1.99, 1.99, 2.0]}, "largest_move_of_a_host_atom_Å": 0.72, "the_cell's_moment_μB": 1, "moment_on_the_guest_μB": 0.0, "highest_filled_orbital": {"eV": 0.13, "percent_on_the_guest": 18}, "lowest_empty_orbital": {"eV": 3.16, "percent_on_the_guest": 0}}, "+4": {"nearest_atoms_Å": {"O": [1.98, 1.98, 1.98, 1.98, 2.0, 2.0]}, "largest_move_of_a_host_atom_Å": 0.69, "the_cell's_moment_μB": 0, "highest_filled_orbital": {"eV": -0.03, "percent_on_the_guest": 12}, "lowest_empty_orbital": {"eV": 4.57, "percent_on_the_guest": 42}}, "+2": {"nearest_atoms_Å": {"O": [1.96, 1.98, 2.01, 2.03, 2.43]}, "largest_move_of_a_host_atom_Å": 0.69, "the_cell's_moment_μB": 0, "highest_filled_orbital": {"eV": 1.08, "percent_on_the_guest": 40}, "lowest_empty_orbital": {"eV": 5.23, "percent_on_the_guest": 39}}, "0": {"nearest_atoms_Å": {"O": [1.96, 2.2, 2.41, 2.42]}, "largest_move_of_a_host_atom_Å": 0.63, "the_cell's_moment_μB": 0, "highest_filled_orbital": {"eV": 2.02, "percent_on_the_guest": 43}, "lowest_empty_orbital": {"eV": 5.87, "percent_on_the_guest": 10}}}}, "DD-RSH-CAM": {"moments_and_shares": "Hirshfeld's and Voronoi's, in our DFT code", "by_charge": {"+5": {"nearest_atoms_Å": {"O": [1.94, 1.98, 1.98, 1.99, 1.99, 1.99]}, "largest_move_of_a_host_atom_Å": 0.71, "the_cell's_moment_μB": 1, "moment_on_the_guest_μB": 0.0, "highest_filled_orbital": {"eV": 0.12, "percent_on_the_guest": 13}, "lowest_empty_orbital": {"eV": 4.5, "percent_on_the_guest": 0}}, "+4": {"nearest_atoms_Å": {"O": [1.97, 1.97, 1.97, 1.97, 1.99, 1.99]}, "largest_move_of_a_host_atom_Å": 0.7, "the_cell's_moment_μB": 0, "highest_filled_orbital": {"eV": -0.04, "percent_on_the_guest": 10}, "lowest_empty_orbital": {"eV": 5.67, "percent_on_the_guest": 41}}, "+2": {"nearest_atoms_Å": {"O": [1.97, 1.99, 2.01, 2.02, 2.44]}, "largest_move_of_a_host_atom_Å": 0.67, "the_cell's_moment_μB": 0, "highest_filled_orbital": {"eV": 1.11, "percent_on_the_guest": 40}, "lowest_empty_orbital": {"eV": 6.28, "percent_on_the_guest": 37}}, "0": {"nearest_atoms_Å": {"O": [1.97, 2.2, 2.43, 2.44]}, "largest_move_of_a_host_atom_Å": 0.63, "the_cell's_moment_μB": 0, "highest_filled_orbital": {"eV": 2.19, "percent_on_the_guest": 44}, "lowest_empty_orbital": {"eV": 6.8, "percent_on_the_guest": 10}}}}}, "structure": {"host": {"relaxed_in": "r²SCAN", "relaxed_by": "our DFT code", "origin_choice": 2, "cell": {"a": 3.601, "c": 5.227}, "sites": [["Zr", "2a", 0.75, 0.25, 0.75], ["O", "4d", 0.25, 0.25, 0.0532]], "starting_structure": "a calculated one from the Materials Project"}, "defect_in_r²SCAN": {"supercell_vectors_Å": [[3.601, 7.202, -5.227], [3.601, 7.202, 5.227], [7.202, -3.601, -5.227]], "the_16_nearest_atoms_from_the_guest_by_charge_Å": {"+5": [["O", 0.0, -1.95, -0.19], ["O", 1.56, -0.15, 1.24], ["O", -1.56, -0.25, 1.24], ["O", -1.5, 0.1, -1.33], ["O", 1.51, 0.14, -1.33], ["O", -0.01, 1.95, 0.5], ["Zr", 0.01, 0.15, 2.66], ["Zr", -2.05, -1.85, -0.57], ["Zr", 2.05, -1.84, -0.65], ["Zr", 1.8, 2.19, -0.65], ["Zr", -1.86, 2.15, -0.66], ["O", -0.02, 2.07, -2.07], ["O", 0.1, -1.69, -2.57], ["Zr", 0.02, 0.28, -3.23], ["O", 0.09, -1.77, 3.19], ["O", 0.01, 2.06, 3.28]], "+4": [["O", 1.56, 0.05, 1.24], ["O", -1.57, -0.05, 1.22], ["O", 0.0, -1.99, 0.22], ["O", -0.02, 1.98, 0.25], ["O", 1.52, 0.02, -1.33], ["O", -1.51, -0.01, -1.34], ["Zr", -0.01, 0.01, 2.64], ["Zr", 1.88, 2.04, -0.73], ["Zr", -1.92, -2.02, -0.72], ["Zr", 1.9, -2.02, -0.78], ["Zr", -1.91, 2.02, -0.76], ["O", -0.01, 1.88, -2.26], ["O", 0.06, -1.87, -2.29], ["Zr", 0.0, 0.01, -3.26], ["O", 0.08, -1.92, 3.11], ["O", -0.06, 1.94, 3.14]], "+2": [["O", -1.6, -0.03, 1.15], ["O", 0.0, -1.98, 0.25], ["O", -0.03, 2.01, 0.24], ["O", 1.62, 0.04, -1.23], ["O", 1.86, 0.59, 1.45], ["Zr", 0.12, 0.11, 2.55], ["O", -2.13, 0.07, -1.6], ["Zr", -1.9, -1.82, -0.71], ["Zr", -1.89, 1.97, -0.75], ["Zr", 1.93, -1.97, -0.64], ["O", -0.06, -1.74, -2.24], ["Zr", 2.0, 1.98, -0.48], ["O", -0.2, 1.83, -2.27], ["Zr", -0.02, 0.05, -3.27], ["O", 0.03, -1.84, 3.09], ["O", -0.11, 2.0, 3.16]], "0": [["O", -1.97, 0.05, -0.08], ["O", 2.18, 0.02, -0.33], ["O", 0.82, 1.91, -1.22], ["O", 0.87, -1.84, -1.31], ["Zr", 0.51, 0.06, -2.4], ["Zr", -1.61, -1.91, 0.75], ["Zr", -1.54, 1.96, 0.77], ["O", 0.33, -2.17, 1.5], ["O", 0.37, 2.12, 1.63], ["O", -1.42, -0.08, 2.34], ["Zr", 2.14, -1.9, 0.58], ["Zr", 2.17, 1.94, 0.54], ["O", 2.04, 0.02, 2.16], ["O", -1.48, 0.05, -2.92], ["Zr", 0.35, 0.12, 3.33], ["O", -1.34, -3.5, -0.53]]}}}, "notes": {"on all the methods": ["Charges from +5 to 0 were calculated, in a supercell of 60 atoms whose images lie 9.6 Å apart. There, at one mean-value k-point, away from Γ, VASP relaxed 97 defect structures with PBEsol, and then, with r²SCAN, the best at each charge that the defect held. A relaxation stops, often at its first step in the second functional, once it is predicted to gain under 4 meV more in the first or 8 meV in the second (16 after its first step), and that gain is counted. One that runs out of steps may have up to 50 meV left. The size correction (after Kumagai and Oba) uses a static permittivity of 18 to 76 by axis. Of the structures in PBEsol, 72 began from random places, at charges of +5, +4, +3, +2, +1 and 0. Where PBEsol left other forms near the best there, the lowest few were relaxed in r²SCAN too. Last, ten in PBEsol began from the best structure of a nearby charge. That stage found no clearly lower state that is counted.", "No charge more positive than +5 was calculated, though it may reach one, so a level may be missing, and the formation energy too high.", "Only its likeliest places and some random ones were calculated, so a lower one may have been missed.", "A guest that takes a host atom's site, and leaves that atom between the others, can count as this defect too, but the search often misses such forms. The values aren't compared with those of the two as separate defects, which may cost less.", "Only the nearest neighbours are listed, so longer bonds may be left out.", "Every value leaves out spin–orbit coupling, which in r²SCAN hardly changes the host's gap. It is strong in the 5d shell of Pt, so any level or spin that involves that shell is less sure.", "The host was relaxed with its symmetry kept. On a coarser k-mesh that both codes took, VASP's gap with the supercell's PAW files differs from our DFT code's in HSE06 by +0.002 eV (+0.0%), and in DD-RSH-CAM by +0.007 eV (+0.1%).", "DD-RSH-CAM's share of exact exchange comes from the electronic permittivity in r²SCAN, and wasn't made self-consistent. Fitted to the screening in the random-phase approximation on r²SCAN's bands, its inverse range is 1.49 Å⁻¹.", "The search can still miss a lower structure. In 91 settled defects of a random sample, twelve further random starting structures at each charge that they held lowered the least energy at some Fermi level by over 0.1 eV in 11, in r²SCAN's first supercell. The median of those falls was 0.4 eV (17% of the gap), and the largest 1.9 eV. Counting unstable charges too, 27 of 424 states fell by over 0.1 eV. This record's values include no such further random structures.", "To scale any error here, 0.1 eV is 1.8% of this crystal's gap in HSE06. The tests and other runs of ours that the methods' notes cite mostly used earlier builds of the programs."], "on r²SCAN": ["Aligned by the mean electrostatic potential, HSE06's valence-band top lies 0.72 eV below r²SCAN's, and its conduction-band bottom 0.40 eV above r²SCAN's, whose gap is 4.59 eV with the supercell's settings. Unless it is said below, a deep level stays put while those edges move, so its depth changes by that edge's shift.", "With r²SCAN, VASP also relaxed the states that are stable or nearly so in a larger supercell, of 144 atoms whose images lie 12.7 Å apart, and corrected them likewise. That changed their energies by −0.63 eV at +5, −0.65 eV at +4, −0.45 eV at +3, −0.37 eV at +2, −0.09 eV at +1 and −0.15 eV at 0. The results include those changes, while the structures and the relaxation that follows a capture are the first cell's. Any other charge takes the change of the nearest one that was repeated. Counting from the valence-band top, the first cell alone gave (+5/+4) at 1.26 eV; (+4/+2) at 2.40 eV; (+2/0) at 3.28 eV. A still larger cell might move (+4/+2), (+2/0) and the formation energy by up to as much again, either way.", "The level (+4/+2) takes more than one electron at once (negative U), and there the charge +3 lies 0.30 eV higher. The level (+2/0) takes more than one electron at once (negative U), and there the charge +1 lies 0.39 eV higher.", "At a charge of +4, it has 6 O at 1.99 to 2.02 Å. At a charge of +5, with one unpaired electron and 81% of the atoms' spin on two O, it has 6 O at 1.96 to 2.01 Å, and one O atom has moved 0.8 Å off its site. At a charge of +2, it has 4 O at 1.97 to 2.04 Å, and one O atom has moved 0.7 Å off its site. At a charge of 0, it has 2 O at 1.98 to 2.21 Å.", "At a charge of +4 the defect can capture an electron from the conduction-band bottom, which frees 2.88 eV. The atoms then move, by 3.1 amu^½ Å in mass-weighted distance, and give 1.57 eV to phonons, so the emission peaks at 1.31 eV. Of that relaxation, 0.42 eV is the correction for the cell's size, mostly for the ions' polarisation beyond it. The motion and its forces are only those within the cell. By the forces that set off that motion, the phonons' mean energy is 64 meV, and so the Huang–Rhys factor is 24. That makes the band 0.75 eV wide at half its height in the cold, and 0.81 eV at 300 K. The two states' parabolas cross 0.27 eV up, which is the classical barrier to capture without light. Any error in HSE06's gap passes into these energies. This capture is at the level (+4/+3), 2.83 eV above the valence-band top and 2.88 eV below the conduction-band bottom. That isn't among the levels above, since the state at a charge of +3 misses being stable by 0.30 eV where it comes nearest. In that state, with one unpaired electron and 51% of the atoms' spin on one Pt, it has 6 O at 1.99 to 2.34 Å. Stiff modes rule the phonons' mean energy, so the Huang–Rhys factor is a lower bound. This isn't the light of a transition within Pt's own d or f shells, which wasn't calculated. In our tests of an earlier version of this method in GaN, emission peaks were 0.15 to 0.9 eV too low, or 4 to 26% of its gap.", "Where Pt has a partly filled d or f shell, its levels are less sure, since r²SCAN misplaces such a shell. No run was made at a negative charge, since the search stops where PBEsol shows no level of the defect's own for more electrons, so such a state isn't ruled out. At a charge of +5 the correction for the cell's size is 2.7 eV. It takes the charge as a point, and hasn't been tested here at so high a charge, so what rests on that state is less sure than usual.", "With the Fermi level less than 1.31 eV above the valence-band top its energy is below zero, so it would form until it had pushed the Fermi level back.", "The size correction reaches 2.7 eV in the first supercell, so the energy at a charge of +5, +4 and +3 is less sure. HSE06 often makes so wide a gap too narrow, by a few tenths of an eV or, in the widest, by over 2 eV, so levels may lie further from one edge or both than is given, and one just inside the true gap may be missed. The edges' error also passes into the formation energies of charged states, and of those with a shallow or localised carrier.", "The chemical potentials rest on energies at 0 K in r²SCAN, by our DFT code, of the elements, the host and any competing phases, each relaxed within its symmetry and searched for lower magnetic states in small cells. Those phases were picked from lists of known and predicted crystals by earlier calculations and learned potentials' estimates, so one may have been missed. Unmeasured cells that seem to be only the host with a little of the guest weren't counted."], "on HSE06": ["Our DFT code then relaxed the perfect cell and six of the defect's structures in HSE06, on the same lattice. The perfect cell's atoms moved by up to 0.02 Å, which gained 0.02 eV, and the defect's structures were given the same moves beforehand. The valence-band top and the gap of 5.71 eV are HSE06's by our DFT code for the crystal's own cell, whose atoms were relaxed likewise, but on a k-mesh and with its symmetry kept. That hardly changed the gap.", "At each structure's end our DFT code searched for a lower electronic state, with the net spin free. The atoms were held in that search, so it can miss a state that is lower only once they have moved. For the states that count it found none more than 0.03 eV lower.", "With r²SCAN, VASP also relaxed the states that are stable or nearly so in a larger supercell, of 144 atoms whose images lie 12.7 Å apart, and corrected them likewise. That changed their energies by −0.63 eV at +5, −0.65 eV at +4, −0.45 eV at +3, −0.37 eV at +2, −0.09 eV at +1 and −0.15 eV at 0. HSE06 wasn't run in that cell, and its energies at those charges are given the same changes. A still larger cell might move a level by up to as much again, either way. Any other charge takes the change of the nearest one that was repeated.", "It takes more than one electron at once (negative U), and there the charge +3 lies 0.39 eV higher. (+2/0) lies 3.50 eV above the valence-band top and 2.20 eV below the conduction-band bottom. It takes more than one electron at once (negative U), and there the charge +1 lies 0.45 eV higher. No negative state was found to be stable in the gap.", "Counting from the valence-band top, the study from r²SCAN's energies, in the same gap, has (+5/+4) at 1.25 eV; (+4/+2) at 2.53 eV; (+2/0) at 3.40 eV.", "At a charge of +4, it has 6 O at 1.99 Å. At a charge of +2, it has 4 O at 1.96 to 2.03 Å. At a charge of 0, it has 2 O at 1.96 to 2.20 Å.", "The defect's own relaxation in HSE06 gained 0.06 eV at +5, 0.05 eV at +4, 0.04 eV at +3, 0.03 eV at +2, 0.03 eV at +1 and 0.02 eV at 0.", "The following capture's numbers are only for information, and aren't settled, since one of its two states isn't counted as stable. At a charge of +3 the defect can capture a hole from the valence-band top, which frees 2.95 eV. Of that relaxation, 0.34 eV is the correction for the cell's size, mostly for the ions' polarisation beyond it. The motion and its forces are only those within the cell. By the forces that set off that motion, the phonons' mean energy is 54 meV, and so the Huang–Rhys factor is 33. That makes the band 0.73 eV wide at half its height in the cold, and 0.83 eV at 300 K. The two states' parabolas cross 0.19 eV up, which is the classical barrier to capture without light. Any error in HSE06's gap passes into these energies. This capture is at the level (+4/+3), 2.95 eV above the valence-band top and 2.76 eV below the conduction-band bottom. That isn't among the levels above, since the state at a charge of +3 misses being stable by 0.39 eV where it comes nearest. In that state, with one unpaired electron and 51% of the atoms' spin on one Pt, it has 6 O at 1.97 to 2.32 Å.", "Where Pt has a partly filled d or f shell, its levels are less sure, since its starting structures and spins come from semilocal functionals, and a hybrid too can misplace such a shell. No run was made at a negative charge, since the search stops where PBEsol shows no level of the defect's own for more electrons, so such a state isn't ruled out. At a charge of +5 the correction for the cell's size is 0.6 eV. It takes the charge as a point, and hasn't been tested here at so high a charge, so what rests on that state is less sure than usual.", "HSE06 often makes so wide a gap too narrow, by a few tenths of an eV or, in the widest, by over 2 eV, so levels may lie further from one edge or both than is given, and one just inside the true gap may be missed.", "The search can miss holes that are trapped on separate anions, and the hybrid was given a further start for them only where its notes say so, on one choice of atoms. So a state with several holes may lie lower than any here, by some tenths of an eV or more, which would move or add levels on the valence band's side."], "on DD-RSH-CAM": ["Our DFT code then relaxed the perfect cell and six of the defect's structures in DD-RSH-CAM, on the same lattice. The perfect cell's atoms moved by up to 0.03 Å, which gained 0.08 eV, and the defect's structures were given the same moves beforehand. The valence-band top and the gap of 6.64 eV are DD-RSH-CAM's by our DFT code for the crystal's own cell, whose atoms were relaxed likewise, but on a k-mesh and with its symmetry kept. That widened the gap by 0.03 eV. DD-RSH-CAM's share of exact exchange falls from 100% at short range to 20% at long range, which is the inverse of the crystal's electronic permittivity, and is half way between at 0.3 Å. Where a band edge is made of d levels whose shell isn't full, DD-RSH-CAM's gap can be far too wide: by 1 to 3 eV in the monoxides from MnO to NiO (Liu et al., 2020, J. Phys.: Condens. Matter 32, 015502). In our tests it is 0.7 eV too wide in TiO₂, whose shell is empty, and in LiCoO₂, whose cobalt has no moment, it is 6.5 eV where HSE06 gives 4.2.", "At each structure's end our DFT code searched for a lower electronic state, with the net spin free. The atoms were held in that search, so it can miss a state that is lower only once they have moved. For the states that count it found none more than 0.03 eV lower.", "With r²SCAN, VASP also relaxed the states that are stable or nearly so in a larger supercell, of 144 atoms whose images lie 12.7 Å apart, and corrected them likewise. That changed their energies by −0.63 eV at +5, −0.65 eV at +4, −0.45 eV at +3, −0.37 eV at +2, −0.09 eV at +1 and −0.15 eV at 0. DD-RSH-CAM wasn't run in that cell, and its energies at those charges are given the same changes. A still larger cell might move a level by up to as much again, either way. Any other charge takes the change of the nearest one that was repeated.", "As the Fermi level rises through the gap, the defect's charge goes from +5 to +4, then +2, then 0. (+5/+4) lies 1.80 eV above the valence-band top and 4.84 eV below the conduction-band bottom. (+4/+2) lies 3.11 eV above the valence-band top and 3.53 eV below the conduction-band bottom. It takes more than one electron at once (negative U), and there the charge +3 lies 0.39 eV higher. (+2/0) lies 4.09 eV above the valence-band top and 2.55 eV below the conduction-band bottom. It takes more than one electron at once (negative U), and there the charge +1 lies 0.42 eV higher. No negative state was found to be stable in the gap.", "Counting from the valence-band top, the study from r²SCAN's energies, in HSE06's gap of 5.7 eV, has (+5/+4) at 1.25 eV; (+4/+2) at 2.53 eV; (+2/0) at 3.40 eV. That puts (+5/+4) 4.46 eV, (+4/+2) 3.17 eV and (+2/0) 2.31 eV below HSE06's conduction-band bottom.", "At a charge of +4, it has 6 O at 1.98 Å. At a charge of +5, with one unpaired electron and 67% of the atoms' spin on one O, it has 6 O at 1.94 to 1.99 Å, and one O atom has moved 0.7 Å off its site. At a charge of +2, it has 4 O at 1.97 to 2.02 Å. At a charge of 0, it has 2 O at 1.97 to 2.20 Å.", "The defect's own relaxation in DD-RSH-CAM gained 0.14 eV at +5, 0.12 eV at +4, 0.08 eV at +3, 0.07 eV at +2, 0.08 eV at +1 and 0.05 eV at 0.", "The following capture's numbers are only for information, and aren't settled, since one of its two states isn't counted as stable. At a charge of +3 the defect can capture a hole from the valence-band top, which frees 3.50 eV. Of that relaxation, 0.39 eV is the correction for the cell's size, mostly for the ions' polarisation beyond it. The motion and its forces are only those within the cell. By the forces that set off that motion, the phonons' mean energy is 57 meV, and so the Huang–Rhys factor is 34. That makes the band 0.78 eV wide at half its height in the cold, and 0.88 eV at 300 K. The two states' parabolas cross 0.31 eV up, which is the classical barrier to capture without light. Any error in DD-RSH-CAM's gap passes into these energies. This capture is at the level (+4/+3), 3.50 eV above the valence-band top and 3.14 eV below the conduction-band bottom. That isn't among the levels above, since the state at a charge of +3 misses being stable by 0.39 eV where it comes nearest. In that state, with one unpaired electron and 51% of the atoms' spin on one Pt, it has 6 O at 1.98 to 2.31 Å.", "Where Pt has a partly filled d or f shell, its levels are less sure, since its starting structures and spins come from semilocal functionals, and a hybrid too can misplace such a shell. No run was made at a negative charge, since the search stops where PBEsol shows no level of the defect's own for more electrons, so such a state isn't ruled out. At a charge of +5 the correction for the cell's size is 0.6 eV. It takes the charge as a point, and hasn't been tested here at so high a charge, so what rests on that state is less sure than usual.", "The search can miss holes that are trapped on separate anions, and the hybrid was given a further start for them only where its notes say so, on one choice of atoms. So a state with several holes may lie lower than any here, by some tenths of an eV or more, which would move or add levels on the valence band's side."]}, "run_times": ["HSE06 single point, with a search for lower states, in our DFT code, 2 runs (60 to 61 atoms): 126 to 186 s each on 8 vCPUs (AMD EPYC).", "HSE06 relaxation, with a search for lower states, in our DFT code, 7 runs (60 to 61 atoms): 112 to 1,400 s each on 8 vCPUs (AMD EPYC, Intel Xeon).", "HSE06 band edges of the host in our DFT code (6 atoms): 7 s on 16 vCPUs (AMD EPYC).", "HSE06 relaxation of the host's own cell in our DFT code (6 atoms): 18 s on 8 vCPUs (AMD EPYC).", "HSE06 band edges of the host in our DFT code (6 atoms): 16 s on 8 vCPUs (AMD EPYC).", "DD-RSH-CAM single point, with a search for lower states, in our DFT code, 2 runs (60 to 61 atoms): 194 to 276 s each on 8 vCPUs (AMD EPYC).", "DD-RSH-CAM relaxation, with a search for lower states, in our DFT code, 7 runs (60 to 61 atoms): 160 to 2,171 s each on 8 vCPUs (AMD EPYC, Intel Xeon).", "DD-RSH-CAM band edges of the host in our DFT code (6 atoms): 8 s on 16 vCPUs (AMD EPYC).", "DD-RSH-CAM relaxation of the host's own cell in our DFT code (6 atoms): 31 s on 8 vCPUs (Intel Xeon).", "DD-RSH-CAM band edges of the host in our DFT code (6 atoms): 13 s on 8 vCPUs (AMD EPYC).", "HSE06 single point of a reference in our DFT code (1 atoms): 17 s on 8 vCPUs (AMD EPYC).", "r²SCAN single point, with a search for lower states, in our DFT code, 5 runs (60 to 61 atoms): 29 to 47 s each on 8 vCPUs (AMD EPYC, Intel Xeon).", "r²SCAN single point of a reference in our DFT code (1 atoms): 3 s on 8 vCPUs (AMD EPYC).", "G₀W₀ of the host in our DFT code (6 atoms): 32 s on 16 vCPUs (Intel Xeon).", "G₀W₀ of a doped supercell in our DFT code, 3 runs (61 atoms): 93 to 122 s each on 16 vCPUs (Intel Xeon)."]}